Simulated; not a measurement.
{"formula": "MgTi8S16", "space_group": "P-3m1", "property": "band gap", "method": {"name": "HSE06, without phonons or spin–orbit coupling", "program": "dft", "known_error": "In our tests HSE06 closed several narrow gaps, of up to 0.3 eV, and an optical one of 0.75 eV. A zero can also be false where the real crystal has a lower symmetry."}, "notes": ["The calculation keeps the crystal's symmetry, so it could miss a gap that needs orbitals or charges to order, or atoms to pair."], "caution": "The crystal's structure or ground state is in some doubt; see the notes after the results.", "values": {"band_gap_eV": 0.0}, "structure": {"cell": {"a": 6.816, "c": 11.847}, "sites": [["Mg", "1a", 0, 0, 0], ["Ti", "2c", 0, 0, 0.2669], ["Ti", "6i", 0.4974, 0.5026, 0.2578], ["S", "2d", "1/3", "2/3", 0.1359], ["S", "2d", "1/3", "2/3", 0.6272], ["S", "6i", 0.166, 0.834, 0.863], ["S", "6i", 0.168, 0.832, 0.3785]], "relaxed_in": "r²SCAN+rVV10", "starting_structure": "a guess, made by putting other elements into another crystal's structure, and relaxing or resizing it with learned potentials"}, "ground_state": {"method": "r²SCAN+rVV10", "program": "dft", "energy_above_hull_meV_per_atom": 0, "band_gap_eV": 0.0, "magnetic_order": "none"}, "notes_on_the_results": {"notes": ["The remaining notes are on the crystal's structure and ground state.", "Learned potentials relaxed some other structures of this formula and put them higher, and DFT didn't calculate them, so one may still be lower."]}, "run_times": {"this_property": ["HSE06 single point with band energies (25 atoms, 36 k-points, bands at 5 k-points): 61 s on 16 vCPUs (AMD EPYC).", "HSE06 single point (25 atoms, 36 k-points): 21 s on 16 vCPUs (AMD EPYC).", "Together these used 22 vCPU-minutes."]}}